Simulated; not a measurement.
{"film": "amorphous InGaZnO₄", "defect": "one added H", "method": "Plane-wave PAW DFT in VASP 6.6.1, with the potentials In_d, Ga_d_GW, Zn, O and H, at 450 eV, in a periodic amorphous cell of about 72 metal atoms, made self-consistent at the one k-point (¼, ¼, ¼). Each run begins with a rough one in PBEsol, which in a charged cell gives a BRMIX warning, as it starts from neutral atoms. Every run is a single point at a structure that r²SCAN relaxed in our DFT code, in a cell that a learned potential had quenched. A defect's structure is a minimum from a search about one site. It needn't be the lowest there, nor its charge the stable one. The cell has one defect for about 100 O, and a uniform background cancels any charge. Its O are matched to the perfect film's by the least movement, which also names any vacant site, and a distance from the defect is from the nearest of that site and its H. r²SCAN and LAK are meta-GGAs, and HSE06 is a screened hybrid. A shift is a core electron's binding energy, as XPS sees it, less its element's mean in the perfect cell. An initial-state shift has no hole, and is that of the depth of r²SCAN's 1s level, for the metals too. A shift with the hole comes from the cost in total energy of taking an electron from one atom's O 1s, In 3d, Ga 2p or Zn 2p shell and out of the cell, while the valence electrons relax, without spin, and the atoms and the other core electrons are held. That cost less the 1s level's depth is set against its mean over eight O, or two atoms of that metal, drawn at random from the perfect cell, and the difference is added to the initial-state shift. A defect's cell is aligned with the perfect one on the levels of the half of the atoms that lie furthest from the defect. The atoms described are any hydroxyl's O, the nearest metal to any H on metal and, where electrons are trapped, the nearby metal or pair of metals whose spheres gain most s electrons in r²SCAN. Beside an H, those must also match the metals that hold the electrons in our DFT code. If that leaves no O or no metal, the most changed one is added, which is that within 4 Å whose 1s level the defect moves most, up or down. In, Ga and Zn count as bonded to O within 2.65, 2.35 and 2.5 Å, and to H within 2.45, 2.2 and 2.25, and H to O within 1.3.", "film's_making": "The film is modelled by 8 cubic, periodic and stoichiometric cells of 168 atoms, with no surface and no hydrogen of their own. A learned potential cooled each from a melt, at 10 K/ps from 1,900 to 700 K, at no pressure. r²SCAN relaxed the cells to zero pressure, though a cube keeps a shear stress of about 1 GPa, and aged them: it put a vacancy (neutral, and +2) or a proton at each O, or a hydride beside each metal atom, relaxed, undid that and relaxed again, and kept any form that was over 0.04 eV lower with no O–O or metal–metal bond. A wider search can still find lower ones. A sputtered or ALD film isn't made so, and its structure may differ.", "known_errors": "An initial-state shift can have the wrong sign beside a defect: in our first 450 or so defects, r²SCAN's hole added 0.4 to 1.0 eV at a hydroxyl, and took 0.3 to 1.0 eV from a metal with trapped electrons, 0.2 ± 0.1 from a hydride's metal and 0.1 ± 0.2 from an O beside a vacancy. Beside a charged defect that was alone, with no free carriers, the shifts would be roughly 0.2 eV higher for each positive charge and lower for each negative one, which can be 100% of them, and that isn't added. The few drawn atoms leave the zero of the shifts with a hole unsure by about 0.04 eV, or 8% of a shift of 0.5 eV. In five defects' cells, a cutoff of 600 eV or four k-points moved r²SCAN's shifts by at most 0.01 eV, or 2% of their mean size. Between gases, such shifts were within about 5% of those of PySCF with all electrons, though each metal had only two or three gases. No larger cell was tried, and no second code has repeated a film.", "lab_check": "Against hydroxyls' measured O 1s shifts in eight crystalline hydroxides and oxyhydroxides, r²SCAN's were 14% (0.16 eV) off on average, mostly too small, which passes our bar of 25%. LAK's and HSE06's were 12% off. In amorphous InGaZnO₄, ZnGa₂O₄ and ZnAl₂O₄, seven separations of O 1s from a metal's line, less the same in that metal's own oxide, were 92% (0.23 eV) off in r²SCAN, which misses that bar, though the sources themselves scatter by 0.1 to 0.3 eV. The shifts of metal–metal bonds in GaSe and InSe had the right sign and were 33% too small, but are too few for a test. No shift at a vacancy or a hydride was checked.", "series": "XPS shifts: added H atoms in amorphous InGaZnO₄", "cell": {"name": "cell 2, site 100", "atoms_with_no_defect": "In24 Ga24 Zn24 O96", "side_Å": 12.93, "film's_density_g/cm³": 5.84}, "charge": "−1", "hydrogen_is": "a hydroxyl", "atoms_within_4_Å_of_the_defect_or_described_below,_by_their_numbers_in_this_cell,_xyz_in_Å": "H 168: 0.00 0.00 0.00; O 100: -0.15 0.90 0.39; O 167: -0.32 -1.67 -0.65; O 144: 2.30 0.61 -0.50; Ga 36: 1.55 1.85 0.79; In 1: -2.24 1.23 0.10; Zn 59: -1.32 -1.19 -2.20; O 156: -1.97 0.69 -1.95; Zn 69: 1.18 -0.98 2.49; O 117: -2.80 -0.70 0.90; In 3: -1.62 -2.46 0.87; In 7: -0.60 0.97 3.02; In 20: 1.39 -2.89 -0.68; In 18: 1.94 1.73 -2.22; O 124: 1.28 3.15 -0.55; O 140: -0.28 -2.33 2.54; O 154: 2.16 -2.42 1.28; O 91: 0.68 2.76 2.20; O 95: -0.27 -0.40 -3.69; O 137: -2.58 1.68 2.27; O 165: -1.72 3.48 0.23; O 118: 0.13 2.58 -2.93", "about_this_form": ["In r²SCAN this form's highest filled level lies over the conduction edge or within 0.3 eV of it, so in a larger cell the band may take its electrons.", "Its H is bonded as at charge +1, and metals nearby trap the two further electrons. Except in Ga-rich films with no In, such forms nearly always lie over their site's form at +1 in HSE06, even with the Fermi level at the conduction edge."], "atoms": [{"line": "O 1s of atom 100", "is": "a hydroxyl's O", "neighbours_(and_how_many_O_each_metal_has)": "Ga at 1.98 Å (5 O), In at 2.14 Å (6 O); H at 0.988 Å", "from_the_defect_Å": 0.99, "in_the_perfect_film": "Ga at 1.93 Å (5 O), Zn at 1.98 Å (4 O), In at 2.09 Å (5 O)", "moved_from_there_Å": 1.14, "initial-state_shift_in_r²SCAN_eV": 0.26, "of_which_the_change_from_the_perfect_film_eV": 0.08, "shift_with_the_hole_eV": {"r²SCAN": 0.8, "LAK": 0.89, "HSE06": 0.74}}, {"line": "In 3d of atom 7", "is": "a metal with a share of the trapped electrons", "neighbours": "O at 2.19, 2.23, 2.35 and 2.36 Å; nearest metal Zn at 2.69 Å", "from_the_defect_Å": 3.23, "in_the_perfect_film": "O at 2.09, 2.10, 2.10, 2.15 and 2.24 Å; nearest metal Zn at 2.92 Å", "moved_from_there_Å": 0.43, "s_electrons_gained_in_r²SCAN": 0.18, "initial-state_shift_in_r²SCAN_eV": 0.22, "of_which_the_change_from_the_perfect_film_eV": -0.25, "shift_with_the_hole_eV": {"r²SCAN": -0.54, "LAK": -0.52, "HSE06": -0.65}}, {"line": "Zn 2p of atom 69", "is": "a metal with a share of the trapped electrons", "neighbours": "O at 1.93, 1.99 and 2.12 Å; nearest metal In at 2.69 Å", "from_the_defect_Å": 2.92, "in_the_perfect_film": "O at 1.93, 1.97, 1.98 and 2.01 Å; nearest metal Ga at 3.05 Å", "moved_from_there_Å": 0.37, "s_electrons_gained_in_r²SCAN": 0.07, "initial-state_shift_in_r²SCAN_eV": 0.55, "of_which_the_change_from_the_perfect_film_eV": 0.7, "shift_with_the_hole_eV": {"r²SCAN": -0.36, "LAK": -0.45, "HSE06": -0.47}}], "other_atoms_within_4_Å": {"columns": "the atom (and its neighbours), its distance from the defect in Å, its initial-state shift in r²SCAN, and the change in that from the perfect film, in eV", "rows": ["O 167 (In2Zn) 1.82 -0.20 0.34", "O 144 (In2Ga) 2.43 -0.09 0.04", "Ga 36 (5 O) 2.54 0.23 0.13", "In 1 (6 O, was 5 O) 2.56 -0.04 -0.44", "Zn 59 (4 O) 2.83 -0.33 0.19", "O 156 (InGaZn2) 2.86 -0.24 -0.15", "O 117 (In2Zn) 3.02 -0.60 -0.14", "In 3 (6 O) 3.07 -0.04 0.15", "In 20 (5 O) 3.28 -0.15 0.18", "In 18 (5 O) 3.41 0.07 0.03", "O 124 (In3Ga) 3.44 -0.04 -0.06", "O 140 (In2Zn2) 3.46 -0.41 0.05", "O 154 (In2GaZn) 3.49 0.16 -0.03", "O 91 (In2Ga2) 3.59 0.15 0.00", "O 95 (Ga2Zn) 3.72 0.02 -0.02", "O 137 (In2GaZn) 3.82 0.27 -0.28", "O 165 (In4) 3.88 0.23 -0.18", "O 118 (In2GaZn) 3.91 0.60 0.01"]}, "initial-state_shifts_in_r²SCAN_of_the_cell's_95_O_other_than_a_hydroxyl's": {"mean_change_from_the_perfect_film_of_the_12_within_4_Å_eV": -0.03, "greatest_eV": {"here": 0.6, "at_the_same_sites_in_the_perfect_film": 0.64}, "number_over_+0.8_eV": {"here": 0, "at_the_same_sites_in_the_perfect_film": 0}}, "rough_addition_to_the_shifts_beside_the_defect_if_it_were_alone,_with_no_background_or_free_carriers,_as_a_point_charge_in_the_film's_calculated_static_permittivity_eV": -0.2, "mean_seconds_for_one_hole_on_16_vCPUs,_with_the_last_two_starting_from_r²SCAN's_orbitals": {"the start in PBEsol": 241, "r²SCAN": 477, "LAK": 504, "HSE06": 2945}, "run_times": ["r²SCAN ground state, with core levels and field gradients, in VASP, 2 runs (168 to 169 atoms): 777 to 1,333 s each on 16 vCPUs (AMD EPYC).", "single points with a core hole in r²SCAN, then LAK, then HSE06, in VASP, 3 runs (169 atoms): 3,763 to 4,429 s each on 16 vCPUs (AMD EPYC, Intel Xeon).", "LAK ground state, with core levels and field gradients, in VASP (169 atoms): 956 s on 16 vCPUs (AMD EPYC).", "HSE06 ground state, with core levels and field gradients, in VASP (169 atoms): 3,044 s on 16 vCPUs (AMD EPYC)."]}